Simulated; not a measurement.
{"formula": "Rb2MgVF6", "space_group": "Fm-3m", "property": "refractive index and optical absorption", "method": {"name": "r²SCAN+U by independent particles, moved to HSE06's gap, without excitons, local fields, phonons or spin–orbit coupling", "program": "dft", "known_error": "We have no test on magnets, and in our tests on 54 other crystals with direct gaps over 1.2 eV, it missed the refractive index measured below the gap by 3% on average."}, "notes": ["In a magnet one shift for all transitions is crude, and those within an ion's own shell, which colour many such crystals, are missing.", "The onsets share the error of HSE06's gap. In our tests on 44 magnetic insulators of 3d metals, HSE06 missed the measured gap, mostly an edge of absorption, by 0.7 eV on average, and was usually too wide.", "The remaining notes are on the crystal's structure and ground state.", "In our tests on five chlorides and bromides, the gap in r²SCAN with a U was up to 1.5 eV too narrow. We have tested no fluoride, whose gap may be several eV too narrow.", "r²SCAN+U can choose the wrong magnetic order, or give one to a crystal that really has none."], "caution": "The crystal's structure or ground state is in some doubt; see the notes after the results.", "structure": {"cell": {"a": 8.237}, "sites": [["Rb", "8c", 0.25, 0.25, 0.25], ["Mg", "4a", 0, 0, 0], ["V", "4b", 0.5, 0.5, 0.5], ["F", "24e", 0.2442, 0, 0]], "relaxed_in": "r²SCAN+U (U = 1 eV on V)", "starting_structure": "a calculated one from the Alexandria database"}, "values": {"refractive_index_at_long_wavelengths": 1.5, "electronic_permittivity": 2.25, "refractive_index_at_589_nm": 1.51, "abbe_number": 96, "onset_of_direct_absorption_at_1_per_μm_eV": 7.38, "onset_above_band_gap_eV": 3.04, "onset_of_direct_absorption_at_10_per_μm_eV": 9.59, "direct_absorption_at_589_nm_per_μm": 0, "efficiency_of_an_ideal_solar_cell_0.5_μm_thick_by_direct_absorption_percent": 0.0}, "ground_state": {"method": "r²SCAN+U", "program": "dft", "energy_above_hull_meV_per_atom": 0, "magnetic_order": "ferromagnetic", "kind_of_order_is_decided_in_this_method": false}, "notes_on_the_results": {"notes": ["Every transition is moved up by 0.90 eV, which makes the least direct gap 4.48 eV, as in HSE06. The band gap in HSE06 is 4.34 eV, and without phonons nothing is absorbed between the two.", "The transition across r²SCAN+U's least direct gap, at Γ, is forbidden or nearly so: its Kane energy 2|p|²/m is under 0.01 eV. The first transition at that point whose mean Kane energy is 1 eV or more lies 2.90 eV higher.", "Direct absorption that is under 1 per μm, but can still matter in a thick piece, begins at the least direct gap of 4.48 eV.", "Up to 11 eV, the mean ε₂, smoothed by 0.1 eV, has peaks of 0.17 at 8.3 eV and 1.3 at 10.1 eV.", "The remaining notes are on the crystal's structure and ground state.", "The magnetic order is undecided, since the lowest states are too close to rank with confidence.", "The gap depends on the order: in r²SCAN+U and on the same k-points, another state, with opposed spins and no net moment, has a gap that is 0.14 eV wider."]}, "run_times": {"this_property": ["HSE06 single point (10 atoms, 4×4×4 k-mesh, spin-polarised): 7 s on 16 vCPUs (AMD EPYC).", "r²SCAN+U single point with independent-particle optics (10 atoms, 432 k-points, 79 bands, k·p interpolation between the k-points, spin-polarised): 52 s on 4 vCPUs (Intel Xeon).", "r²SCAN+U single point with independent-particle optics (10 atoms, 432 k-points, 1 k-point for the optics, 23 empty bands, spin-polarised): 34 s on 4 vCPUs (Intel Xeon).", "Together these used 7.6 vCPU-minutes."]}}